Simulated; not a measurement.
{"formula": "HgP2", "space_group": "R3m", "property": "shifts of the vibrations at Γ with pressure", "method": {"name": "harmonic modes at Γ, from force constants by displacements in r²SCAN+rVV10, in cells with 2% less and more volume, with the shape and atoms relaxed", "program": "The DFT code, with our own scripts for the modes and their slopes", "known_error": "In our tests on 14 insulators without moments, half of 62 measured slopes, all under 10 cm⁻¹ per GPa, were met within 0.4, and nine in ten within 1.1."}, "notes": ["A Grüneisen parameter is −d ln ν/d ln V, and a slope is that times the frequency over the bulk modulus, both at zero pressure and 0 K.", "Under 50 cm⁻¹ neither a Grüneisen parameter nor a slope counts as a value, since a small error in the forces can change them much.", "In our tests, two codes' Grüneisen parameters differed by up to 0.15 for lines above 170 cm⁻¹, and mostly by up to 0.4 for those from 90 to 150, and none under 90 was compared. For a line near 90 cm⁻¹ that pressure softens fast, they were −5.9 and −4.4.", "Polar modes are taken at their transverse frequencies.", "The values leave out spin–orbit coupling.", "The remaining notes are on the crystal's structure and ground state.", "Without spin–orbit coupling, a narrow gap in r²SCAN+rVV10 of a compound of Sb, Te, Hg or Tl can be too wide as well as too narrow."], "caution": "The crystal's structure or ground state is in some doubt; see the notes after the results.", "values": {"highest_mode_slope_cm-1_per_GPa": 4.0, "highest_mode_gruneisen_parameter": 0.21, "least_gruneisen_parameter_of_modes_from_50_cm-1": 0.21, "modes": [{"frequency_cm-1": 25, "symmetry": "E", "allowed_in": "Raman and infrared", "gruneisen_parameter": null, "slope_cm-1_per_GPa": null, "kinetic_energy_and_motion": "P 76%, Hg 24%"}, {"frequency_cm-1": 64, "symmetry": "A1", "allowed_in": "Raman and infrared", "gruneisen_parameter": 4.5, "slope_cm-1_per_GPa": 10.4, "kinetic_energy_and_motion": "P 76%, Hg 24%"}, {"frequency_cm-1": 435, "symmetry": "E", "allowed_in": "Raman and infrared", "gruneisen_parameter": 0.21, "slope_cm-1_per_GPa": 3.4, "kinetic_energy_and_motion": "P 100%; stretches P–P"}, {"frequency_cm-1": 539, "symmetry": "A1", "allowed_in": "Raman and infrared", "gruneisen_parameter": 0.21, "slope_cm-1_per_GPa": 4.0, "kinetic_energy_and_motion": "P 100%; stretches P–P"}], "bulk_modulus_GPa": 28, "percent_change_of_axes_for_1_percent_of_volume": {"a": 0.14, "c": 0.71}}, "structure": {"cell": {"a": 3.263, "c": 22.164}, "sites": [["Hg", "3a", 0, 0, 0], ["P", "3a", 0, 0, 0.1975], ["P", "3a", 0, 0, 0.4753]], "relaxed_in": "r²SCAN+rVV10", "starting_structure": "a calculated one from the Alexandria database"}, "ground_state": {"method": "r²SCAN+rVV10", "program": "dft", "energy_above_hull_meV_per_atom": 41, "magnetic_order": "none"}, "notes_on_the_results": {"notes": ["A separate calculation of its harmonic spectrum, by frozen waves, found no imaginary mode at its own wavevectors.", "The remaining notes are on the crystal's structure and ground state.", "Another structure of this formula, one built by analogy with a form of CdP₂, in space group Pna2_1, lies 37 meV per atom below the crystal."]}, "run_times": {"this_property": ["r²SCAN+rVV10 relaxation in a fixed cell, 5 runs (3 atoms, 722 k-points): from 8 s (1 step) to 13 s (3 steps) on 4 vCPUs (AMD EPYC), summing to 55 s.", "r²SCAN+rVV10 finite-difference Γ-point phonons with their ground state, 4 runs (3 atoms): from 16 s to 31 s (both of those: 1,350 k-points) on 16 vCPUs, summing to 87 s.", "Together these used 27 vCPU-minutes."]}}